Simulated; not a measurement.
{"formula": "Ca2CoRhSn4", "space_group": "Amm2", "property": "magnetic moments under pressure", "method": {"name": "r²SCAN, from cells of slightly less and more volume with the shape and atoms relaxed, at 0 K", "program": "dft", "known_error": "In our tests of r²SCAN on three strongly magnetic metals, the net moment's fall with pressure was within 12% of the measured one in two of them, but three times too small in YFe₂, and in 29 crystals whose d ln m/d ln V was 1 or more, another meta-GGA found no magnetic order in half, and typically differed by a factor of two in the rest."}, "notes": ["The values leave out spin–orbit coupling.", "The remaining notes are on the crystal's structure and ground state.", "r²SCAN puts the magnetic metals Cr, Fe and Co too low in energy beside many of their compounds, so one that has been made can seem unstable, most of all where that element is among its competing phases."], "caution": "The crystal's structure or ground state is in some doubt; see the notes after the results.", "values": {"log_moment_slope_with_log_volume": 12.9, "hydrostatic_bulk_modulus_GPa": 61.0}, "structure": {"cell": {"a": 7.41, "b": 4.28, "c": 10.987}, "sites": [["Ca", "2a", 0, 0, 0], ["Ca", "2b", 0.5, 0, 0.1269], ["Co", "2a", 0, 0, 0.2747], ["Rh", "2b", 0.5, 0, 0.851], ["Sn", "4c", 0.1973, 0, 0.7101], ["Sn", "4c", 0.2923, 0, 0.4142]], "relaxed_in": "r²SCAN", "starting_structure": "a calculated one from the Open Quantum Materials Database"}, "ground_state": {"method": "r²SCAN", "program": "dft", "energy_above_hull_meV_per_atom": 55, "magnetic_order": "antiferromagnetic"}, "notes_on_the_results": {"notes": ["With 2% less and more volume (steps of 0.02 in ln V), and the shape and atoms relaxed, in the same magnetic order, the pressure changes by +1.27 and −1.17 GPa, which is a bulk modulus of 61.0 GPa. Each 1% of volume changes a by 0.27%, b by 0.21% and c by 0.52%.", "The integral of the spin density's size, which is 0.14 μB per atom, changes by −31.37% when squeezed and by +20.20% when stretched, so d ln m/d ln V is 12.89.", "The remaining notes are on the crystal's structure and ground state.", "Only some starts reach its moments, and DFT often gives such a metal moments that the real one lacks, so this one's may not be real."]}, "run_times": {"this_property": ["r²SCAN relaxation in a fixed cell, 8 runs (16 atoms, 280 k-points, spin-polarised): from 1.8 min (3 steps) to 2.9 min (4 steps) on 16 vCPUs (AMD EPYC), summing to 18 min."]}}